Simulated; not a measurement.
{"formula": "YFe2Si3", "space_group": "Cmcm", "property": "magnetic ordering temperature, exchange couplings and magnons", "method": {"name": "r²SCAN linear response, with a classical Monte Carlo", "program": "The DFT code and UppASD 6.0.2"}, "notes": ["The spins are turned slightly, with all the electrons free to relax, and the energy is mapped on E = −Σ J e·e over pairs of unit vectors, so a positive J favours parallel spins.", "The Curie–Weiss temperature is much rougher than an ordering temperature, and can have the wrong sign where couplings compete.", "A coupling's neighbours are the number of such pairs that an atom of its first site has, on average.", "The remaining notes are on the crystal's structure and ground state.", "r²SCAN puts the magnetic metals Cr, Fe and Co too low in energy beside many of their compounds, so one that has been made can seem unstable, most of all where that element is among its competing phases.", "r²SCAN can give a metal moments that are too large, or that the real one lacks, and can choose the wrong order."], "caution": "Some of these results are doubtful; see the notes after them.", "values": {"neel_temperature_K": 523, "mean_field_temperature_K": 958, "curie_weiss_temperature_K": 825, "model_keeps_the_order": true, "magnon_bandwidth_meV": 652, "fastest_magnon_speed_km_per_s": 30, "mean_spins_with_what_they_induce_μB": {"Fe": 1.38}, "chief_couplings": [{"pair": "Fe–Fe", "distance_Å": 2.47, "neighbours": 2, "spins": "parallel", "J_meV": 94.1}, {"pair": "Fe–Fe", "distance_Å": 3.81, "neighbours": 2, "spins": "opposed", "J_meV": -23.5}, {"pair": "Fe–Fe", "distance_Å": 3.83, "neighbours": 1, "spins": "opposed", "J_meV": -17.8}, {"pair": "Fe–Fe", "distance_Å": 4.54, "neighbours": 4, "spins": "opposed", "J_meV": 8.9}, {"pair": "Fe–Fe", "distance_Å": 4.94, "neighbours": 2, "spins": "parallel", "J_meV": 6.3}, {"pair": "Fe–Fe", "distance_Å": 6.51, "neighbours": 4, "spins": "parallel", "J_meV": 7.6}, {"pair": "Fe–Fe", "distance_Å": 6.51, "neighbours": 4, "spins": "parallel", "J_meV": 2.4}]}, "structure": {"cell": {"a": 9.495, "b": 7.397, "c": 4.943}, "sites": [["Y", "4c", 0, 0.1669, 0.25], ["Fe", "8e", 0.2983, 0, 0], ["Si", "4c", 0, 0.569, 0.25], ["Si", "8g", 0.1868, 0.7827, 0.25]], "relaxed_in": "r²SCAN", "starting_structure": "a calculated one from the Alexandria database"}, "ground_state": {"method": "r²SCAN", "program": "dft", "energy_above_hull_meV_per_atom": 61, "magnetic_order": "antiferromagnetic"}, "notes_on_the_results": {"notes": ["In this calculation it is a metal.", "All of one atom's couplings add up to: Fe +248 meV. In such a sum each counts as positive where it favours this order. The model fades them out between 12 and 24 Å, and each sum is of the faded ones, though the chief couplings are given whole. In the model, parallel spins lie 17 meV per spin above this order, with the structure held.", "In the model this order is stable against every small turn, so no spiral, canting or other order lies lower.", "The magnons are from linear spin-wave theory without anisotropy. The long waves' speed in the slowest direction couldn't be settled. The higher magnons would be broadened by the electrons' spin flips.", "The response is on a k-mesh of 512 points, with a smearing of 0.1 eV.", "A metal's distant couplings converge slowly. In our test on 142 metals of up to 16 atoms, by the force theorem, a k-mesh 1.5 times as fine, with the couplings faded out by 36 Å, changed the mean-field temperature by a median 1%. It changed those stiffnesses and magnon speeds that we would give as values by a median 3%, and one in ten by over 14%, and it reversed the order's stability against small turns in 9 of the metals."]}, "run_times": {"this_property": ["r²SCAN single point (12 atoms, 90 k-points, spin-polarised, light settings): 17 s on 4 vCPUs (AMD EPYC).", "r²SCAN single point with exchange couplings (12 atoms, 512 k-points, spin-polarised): 9.0 min on 16 vCPUs (Intel Xeon).", "UppASD, classical Heisenberg Monte Carlo temperature scan with the model's ground state and spin waves (4 spins and 2,634 couplings per cell, supercells of some thousands of spins): 10 min on 4 vCPUs (Intel Xeon).", "Together these used 3.1 vCPU-hours."]}}